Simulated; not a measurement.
{"fragment": "Si2H6", "formula": "Si2H6", "covered_by": "W*, 23 in the cell, or 18.5 a nm²", "face": "tetragonal WSi₂(112)", "about": "Part of a network of reactions for the thermal atomic layer deposition of WSi2 on itself. The slab was cut from the crystal at rev-vdW-DF2's lattice (a = 3.226, c = 7.858 Å), and is 8.4 Å thick, with its lowest 57% of atoms held and Si outermost. In rev-vdW-DF2 it had the lowest surface energy of 19 endings of 9 low-index faces that aren't polar, each in its smallest cell, at chemical potentials midway between those of the film's equilibria with its two neighbouring solids. In rev-vdW-DF2's tests of this slab with Cl, CO and an adatom, a finer k-mesh than the energies' moved an energy of adsorption by up to 0.005 eV (0.3%), a wider cell (where the site was the same) by 0.04 eV (2.4%), and more held layers by 0.09 eV (5.5%), where the percentages are of those energies' mean size. Its outer atoms shift off their symmetric places, in patterns that lie within 0.02 eV a cell of one another. The film is taken to be this form of the crystal, though it may grow in another, or be amorphous.", "method": "Plane-wave PAW DFT in our DFT code. rev-vdW-DF2 made the structures and vibrations, from starts that learned potentials proposed, and r²SCAN+rVV10, optB88-vdW and RPBE are single points on those structures. optB88-vdW is close kin to rev-vdW-DF2, so their agreement shows little. RPBE has no dispersion, so it binds large fragments too weakly, to the slab and to each other. A star marks what is adsorbed. Energies are electronic, with no zero-point energy unless they say so. PET-MAD ran with D3 dispersion. The slab is W24Si60, with its lowest 48 atoms held, in a cell of 1.24 nm² by 27.5 Å, with a dipole correction. Its k-mesh is 2×2 shifted for structures and 3×3 for energies, which are extrapolated from a Gaussian smearing of 0.2 eV. Each energy had a search for lower electronic states. rev-vdW-DF2's also tested for a magnet, and the other methods have spin only where it found one. In a bond or a structure the slab's atoms are marked (s) and the layer's (l), and z is from the slab's highest atom under the layer alone. Atoms count as bonded within 1.22 times the sum of their covalent radii plus 0.1 Å, and hollows of different stacking aren't told apart. The layer serves as the surface. Its atoms stay near their places in the lowest arrangement found in which all touch the slab, and none of the slab's moves by over about 1.8 Å. Each energy is taken against that layer alone. Whatever the equation names is added to the whole layer. Whether such a layer would form, or last at a process's temperature, isn't tested here.", "the_layer_alone_in_rev-vdW-DF2": {"copies_by_their_bonds": {"W to 1 Si": 8, "W to 5 Si and 2 W": 5, "W to 2 Si": 4, "W to 3 Si and 1 W": 3, "W to 2 Si and 1 W": 2, "W to 5 Si and 1 W": 1}, "contacts_of_bonding_length_between_copies": {"W–W": 73}}, "known_errors": ["Against 9 binding energies of H, O and small molecules on Ru, Rh and Ir, derived from measurements, the mean absolute error was 0.33 eV (29% of the mean size) in rev-vdW-DF2, 0.49 (43%) in r²SCAN+rVV10, 0.33 (29%) in optB88-vdW and 0.29 (25%) in RPBE. In rev-vdW-DF2, all of them were too strong. RPBE's error is mostly that of NH₃ and two alkanes, which it binds too weakly or not at all. In rev-vdW-DF2, 7 differences between them of over 0.2 eV (0.61 on average) were 25% off, and 100% had the right sign. So rev-vdW-DF2 missed our pass mark (0.2 eV and 25%, with differences under 50% off and 85% right in sign). Trends between faces are barely tested. No measured case had a halogen, a precursor or a large ligand, or was on Mo or a compound.", "That check is of clean faces. Among spectators only two values were checked, water's binding among O on Ru and CO's barrier to burning among O on Rh (with 0.44 of a layer, against the measured 0.5), and the mean absolute error was 0.18 eV (20% of the mean size) in rev-vdW-DF2, 0.33 (37%) in r²SCAN+rVV10, 0.18 (21%) in optB88-vdW and 0.27 (30%) in RPBE. These are too few for a pass.", "A lower arrangement may exist. A fragment that is no step's reactant has seldom had such a start.", "Of 161 random states and tops on covered faces, a search twice as long from another seed found one lower by over 0.1 eV for 29 (18%), by 1.12 eV at most, and only a higher one for 25. It found one for 1 of the 2 that had none.", "In 14 random cases with no spin in the narrower cells, VASP's r²SCAN+rVV10 gave the saddles' heights over their two ends within 0.008 eV of this program's on average (1.0% of their mean size), and 0.04 eV at worst."], "search": "The learned potential PET-MAD relaxed 40 starts, and then 16 changes to the lowest. The starts brought the free molecule down onto the layer, and as that could bond its centre to the surface, 24 more were docked. Another learned potential relaxed the lowest again, with more starts. DFT relaxed 4 of the proposed structures.", "outcome": "No minimum was found in which it and the layer both stay whole. In rev-vdW-DF2 the lowest of the starts that broke gave SiH2* + SiH* + 3 H*.", "run_times": ["a search for a fragment's layers with the learned potential PET-MAD (112 atoms): 5,081 s on 16 vCPUs (AMD EPYC).", "anneals by molecular dynamics, and relaxations with a learned potential, and not DFT (107 atoms): 39 s on one shared H100.", "relaxations with a learned potential, and not DFT, 2 runs (107 to 115 atoms): 2 to 31 s each on one shared H100.", "rev-vdW-DF2 relaxation of a slab in our DFT code, 8 runs (107 to 115 atoms): 163 to 601 s each on 16 vCPUs (AMD EPYC, Intel Xeon).", "rev-vdW-DF2 single point on a slab in our DFT code, with a search for lower electronic states, 3 runs (107 atoms): 27 to 498 s each on 16 vCPUs (AMD EPYC).", "a search for a fragment's poses with the learned potential PET-MAD (115 atoms): 577 s on 16 vCPUs (AMD EPYC).", "r²SCAN+rVV10 single point on a slab in our DFT code, with a search for lower electronic states (107 atoms): 396 s on 16 vCPUs (Intel Xeon).", "optB88-vdW single point on a slab in our DFT code, with a search for lower electronic states (107 atoms): 53 s on 16 vCPUs (AMD EPYC).", "RPBE single point on a slab in our DFT code, with a search for lower electronic states (107 atoms): 47 s on 16 vCPUs (AMD EPYC)."]}